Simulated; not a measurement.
{"material": "amorphous B₅₉N₄₁ at 2.877 g/cm³", "family": "covalent amorphous films", "design": {"base": "B", "second": "N", "second_percent": 41, "third": null, "third_percent": 0, "fourth": null, "fourth_percent": 0, "packing": 85}, "nominal_atomic_percent": {"B": 59.0, "N": 41.0}, "method": "One cell of this glass, which learned potentials quenched from the melt and DFT then relaxed. One cell's values scatter about the glass's. Springs hindered gas molecules from forming while it was hot, and where there is Si they also hinder any O from bonding to C or H. The density is an input. So fast a quench leaves far more dangling bonds than a real film has, and the composition may really crystallise or unmix. VASP then calculated the cells in r²SCAN+rVV10 at one k-point, without spin. A cell counts as relaxed if no force is over 0.15 eV/Å. A learned potential proposes how the ions follow a strain or a field, and directions in which it slides are pinned. That can leave one cell's modulus a fifth too high. The moduli are Voigt's averages, an upper bound. Neighbours are counted within 0.4 Å of the sum of their covalent radii but not across four-membered rings, and their means are over the atoms other than hydrogen. The mean bond length averages each kind of bond's median, and leaves out bonds to hydrogen. The formation energy is from the elements' crystals and molecules, whose runs had their own cutoff and k-meshes, with no correction. The electrons' responses are plain r²SCAN's. The spectrum is of independent electrons on a finer mesh, with the empty bands raised by HSE06's shift. The index is at 633 nm, from ε∞ in a finite field, with that spectrum's dispersion. A defect's absorption can pull a cell's index below √ε∞.", "check_against_measurements": {"summary": "Against measurements on deposited films, at their measured densities, this method's mean error, and its root-mean-square error in a change, were: Young's modulus 15% high and 31% (9 cases, and 4 with no value); index 31% high and 76% (10 cases, and 7 with no value); dielectric constant κ 4% low and 23% (13 cases, and 1 with no value). Over amorphous materials of all sorts, they were 1% high and 2% for 50 bond lengths, and 1% high and 13% for 53 coordination numbers. The index did no better than predicting no change. No formation energy or thermal conductivity was compared.", "properties": {"Young's modulus": {"bar": "missed, with an error in a change of 31%, against a bar of 22% and 143% for predicting no change", "least_change_taken_as_resolved": "37%"}, "dielectric constant κ": {"bar": "missed, with an error in a change of 23%, against a bar of 15% and 40% for predicting no change", "least_change_taken_as_resolved": "27%"}, "mean bond length": {"bar": "missed, with an error in a change of 2.7% among films, against a bar of 2% and 22% for predicting no change", "least_change_taken_as_resolved": "4%"}, "mean coordination number": {"bar": "missed, with an error in a change of 13% (15% among films), against a bar of 10% and 69% for predicting no change", "least_change_taken_as_resolved": "17%"}}, "failed": {"refractive index": "an error in a change of 76%, against a bar of 3.5% and 18% for predicting no change"}}, "atoms_in_the_cell": {"B": 59, "N": 41}, "density_g_per_cm3": 2.877, "mean_coordination": 3.84, "mean_bond_length_angstrom": 1.59, "formation_energy_ev_per_atom": -0.668, "pressure_gpa": 4.778, "refractive_index": 2.739, "electronic_dielectric_constant": 6.481, "hse06_gap_between_levels_at_gamma_ev": 1.816, "failures": ["It gave no ions' response. The learned potential, which proposes the ions' moves, kept sliding into other minima.", "It gave no elastic constants. The learned potential, which proposes the ions' moves, kept sliding into other minima."], "structure_from_the_learned_potential": {"cubic_cell_side_angstrom": 8.877, "positions_angstrom": {"B": [[5.958, 5.388, 6.936], [7.213, 6.569, 3.673], [4.381, 8.5, 0.51], [0.069, 2.394, 1.805], [6.747, 4.58, 8.553], [2.139, 6.544, 6.225], [3.149, 0.779, 1.087], [0.47, 4.509, 0.227], [6.29, 8.129, 5.916], [0.716, 7.092, 1.12], [4.719, 7.123, 3.321], [4.353, 0.056, 7.759], [0.691, 6.27, 4.337], [3.005, 5.568, 4.314], [6.61, 1.421, 1.873], [5.741, 8.797, 1.641], [1.244, 7.743, 5.432], [0.241, 0.064, 6.162], [5.066, 2.474, 1.861], [1.721, 6.333, 7.793], [4.163, 0.753, 3.542], [1.135, 8.801, 8.429], [6.022, 0.192, 7.283], [8.229, 4.886, 1.759], [6.918, 7.413, 7.475], [8.455, 7.725, 7.789], [0.578, 4.0, 6.927], [4.414, 7.591, 6.513], [6.29, 2.635, 6.814], [8.447, 7.918, 3.175], [8.392, 1.232, 3.896], [3.691, 2.469, 8.307], [6.197, 7.875, 0.256], [1.318, 2.147, 8.579], [4.321, 7.115, 8.15], [6.022, 2.462, 4.166], [5.51, 0.658, 5.531], [3.519, 7.054, 1.035], [7.901, 4.459, 4.746], [6.034, 6.389, 1.277], [2.287, 7.855, 3.094], [3.588, 3.169, 3.977], [5.637, 6.56, 5.781], [3.245, 4.841, 8.822], [2.56, 3.178, 1.554], [6.453, 4.418, 2.618], [6.432, 0.014, 4.026], [3.567, 1.66, 5.965], [1.869, 1.507, 3.049], [7.493, 8.833, 1.213], [0.07, 2.352, 6.028], [1.124, 3.911, 3.314], [3.196, 4.091, 6.364], [5.968, 6.299, 8.458], [1.895, 5.607, 2.074], [3.265, 7.946, 5.324], [5.404, 4.958, 4.303], [7.817, 1.333, 8.365], [4.321, 4.857, 2.178]], "N": [[1.644, 5.275, 3.611], [2.194, 7.097, 1.813], [8.779, 3.732, 5.617], [6.602, 1.538, 7.697], [2.999, 4.597, 1.428], [8.183, 5.829, 4.521], [6.323, 4.043, 7.273], [8.547, 7.955, 1.766], [3.932, 0.533, 5.038], [0.656, 2.584, 7.365], [7.872, 4.285, 0.417], [4.074, 4.619, 3.753], [5.269, 8.54, 3.091], [7.034, 5.75, 2.287], [3.701, 1.379, 7.368], [4.665, 2.21, 3.375], [3.167, 6.258, 8.593], [4.647, 6.351, 1.94], [1.859, 0.848, 0.212], [6.978, 1.403, 3.465], [3.306, 2.963, 5.46], [0.613, 5.575, 1.335], [3.446, 3.825, 7.843], [0.855, 7.367, 8.498], [5.748, 6.375, 4.231], [5.896, 2.085, 5.564], [2.866, 5.361, 5.768], [0.964, 5.013, 7.815], [0.904, 7.699, 3.869], [8.729, 3.692, 2.651], [5.454, 3.925, 1.738], [8.711, 1.161, 5.336], [2.285, 2.928, 3.126], [7.888, 1.556, 0.962], [3.709, 2.223, 0.972], [6.517, 3.975, 4.095], [1.196, 3.074, 0.805], [3.345, 7.122, 3.991], [0.493, 1.405, 2.913], [8.807, 0.301, 7.656], [2.837, 0.465, 2.765]]}}, "structure_relaxed_by_dft": {"cubic_cell_side_angstrom": 8.877, "positions_angstrom": {"B": [[6.009, 5.496, 6.972], [7.163, 6.462, 3.655], [4.376, 8.496, 0.541], [0.041, 2.403, 1.791], [6.765, 4.647, 8.519], [2.129, 6.535, 6.219], [3.156, 0.763, 1.042], [0.474, 4.486, 0.214], [6.381, 8.251, 5.802], [0.71, 7.083, 1.082], [4.708, 7.12, 3.344], [4.414, 0.086, 7.807], [0.697, 6.287, 4.338], [3.002, 5.564, 4.319], [6.578, 1.421, 1.898], [5.728, 8.722, 1.684], [1.245, 7.77, 5.44], [0.258, 0.098, 6.169], [5.055, 2.443, 1.88], [1.727, 6.312, 7.781], [4.169, 0.742, 3.573], [1.092, 8.775, 8.431], [6.013, 0.209, 7.218], [8.229, 4.898, 1.737], [6.928, 7.325, 7.186], [8.483, 7.654, 7.643], [0.619, 4.003, 6.907], [4.328, 7.429, 6.5], [6.3, 2.659, 6.851], [8.554, 8.053, 3.122], [8.387, 1.317, 3.907], [3.735, 2.476, 8.326], [6.189, 7.934, 0.282], [1.306, 2.125, 8.559], [4.354, 7.119, 8.209], [5.993, 2.454, 4.201], [5.427, 0.72, 5.632], [3.504, 7.049, 1.042], [7.895, 4.469, 4.756], [6.041, 6.458, 1.314], [2.302, 7.856, 3.088], [3.561, 3.16, 3.99], [5.697, 6.645, 5.782], [3.259, 4.847, 8.836], [2.547, 3.166, 1.544], [6.469, 4.389, 2.593], [6.586, 8.781, 3.985], [3.553, 1.676, 6.001], [1.862, 1.501, 3.059], [7.45, 8.827, 1.151], [0.127, 2.37, 6.018], [1.098, 3.91, 3.341], [3.22, 4.094, 6.392], [5.956, 6.348, 8.465], [1.887, 5.613, 2.076], [3.258, 7.949, 5.333], [5.385, 4.94, 4.296], [7.69, 1.165, 8.479], [4.322, 4.856, 2.166]], "N": [[1.636, 5.279, 3.619], [2.182, 7.103, 1.808], [8.816, 3.742, 5.59], [6.568, 1.531, 7.709], [2.989, 4.592, 1.439], [8.181, 5.834, 4.49], [6.351, 4.09, 7.251], [8.543, 7.957, 1.729], [3.939, 0.517, 5.086], [0.77, 2.584, 7.303], [7.865, 4.311, 0.409], [4.062, 4.613, 3.758], [5.284, 8.529, 3.147], [7.027, 5.754, 2.288], [3.718, 1.382, 7.391], [4.645, 2.204, 3.403], [3.17, 6.253, 8.603], [4.632, 6.352, 1.962], [1.858, 0.824, 0.181], [6.972, 1.4, 3.497], [3.269, 2.965, 5.479], [0.618, 5.574, 1.326], [3.485, 3.826, 7.857], [0.842, 7.339, 8.462], [5.743, 6.351, 4.248], [5.835, 2.119, 5.602], [2.902, 5.371, 5.786], [0.985, 4.993, 7.807], [0.92, 7.722, 3.876], [8.703, 3.701, 2.657], [5.448, 3.909, 1.746], [8.722, 1.183, 5.332], [2.258, 2.927, 3.13], [7.835, 1.59, 1.005], [3.693, 2.221, 0.984], [6.51, 3.971, 4.107], [1.178, 3.053, 0.79], [3.337, 7.122, 3.999], [0.477, 1.392, 2.906], [8.772, 0.292, 7.652], [2.83, 0.463, 2.803]]}}, "run_times": ["melt and quenches on learned NEPs in LAMMPS, and an anneal on PET-MAD-S 1.6, 6 runs (100 atoms): 5,444 to 7,251 s each on 4 vCPUs (AMD EPYC).", "r²SCAN+rVV10 relaxation in VASP, 5 runs (100 atoms): 469 to 583 s each on 16 vCPUs (AMD EPYC).", "r²SCAN response to a field in VASP, 3 runs (100 atoms): 608 to 1,284 s each on 16 vCPUs (AMD EPYC).", "r²SCAN+rVV10 force constants in VASP, 2 runs (100 atoms): 398 to 745 s each on 16 vCPUs (AMD EPYC, Intel Xeon).", "r²SCAN+rVV10 elastic constants in VASP, 4 runs (100 atoms): 692 to 1,624 s each on 16 vCPUs (AMD EPYC).", "HSE06 levels in VASP, 3 runs (100 atoms): 52 to 67 s each on 16 vCPUs (AMD EPYC).", "r²SCAN optical spectrum in VASP, 3 runs (100 atoms): 177 to 328 s each on 16 vCPUs (AMD EPYC).", "r²SCAN+rVV10 force constants in VASP, with no result: 412 s on 16 vCPUs (AMD EPYC).", "r²SCAN+rVV10 elastic constants in VASP, with no result: 381 s on 16 vCPUs (AMD EPYC)."]}